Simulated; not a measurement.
{"formula": "Cu2MnCl5", "space_group": "Cm", "property": "magnetic ground state among collinear orders", "method": {"name": "r²SCAN+U+rVV10 (U = 1.7 eV on Mn)", "program": "dft", "known_error": "On oxides and halides with a U in our tests, it told rightly whether a magnet has a net moment or is an antiferromagnet in 158 of 184, missed measured ordered moments by 0.3 μB on average, and gave an order to 10 of 11 that really have none. Its competing phases and elements may have used any of our builds. Put on one zero, their energies agreed within 0.13 meV per atom in nine of ten, but about one magnetic run in fifty ended in another state."}, "notes": ["The moments are spins alone, and a site's is that within a sphere whose radius is about 0.4 of its atom's shortest bond.", "A label such as Cl2 counts that element's sites, in the structure's order.", "r²SCAN binds monovalent Cu in halides too weakly against divalent Cu and the metal, by 0.3 to 0.5 eV for each Cu atom in our tests against measurement. So it makes the real CuCl, CuBr and CuI unstable, and halides with less Cu too stable."], "caution": "Some of these results are doubtful; see the notes after them.", "values": {"magnetic_order": "antiferromagnetic", "kind_of_order_is_decided_in_this_method": false, "net_moment_μB_per_formula_unit": 0.0, "site_moments_μB": {"Cu": [0.35, -0.35], "Mn": [4.34, -4.34], "Cl2": [0.1, -0.1], "Cl3": [0.1, -0.1], "Cl4": [0.1, -0.1]}, "list_of_orders": [{"order": "the ground state's order (spins opposed in none of the Cu–Mn pairs at 3.21 Å, none at 3.33 Å, all at 4.30 Å and none of the Cu–Cu pairs at 4.83 Å)", "energy_meV_per_magnetic_atom": -1.1}, {"order": "spins opposed in none of the Cu–Mn pairs at 3.21 Å, none at 3.33 Å, half at 4.30 Å and none of the Cu–Cu pairs at 4.83 Å", "energy_meV_per_magnetic_atom": -0.6}, {"order": "parallel spins", "energy_meV_per_magnetic_atom": 0}, {"order": "Cu opposed to Mn (spins opposed in all of the Cu–Mn pairs at 3.21 Å, all at 3.33 Å, all at 4.30 Å and none of the Cu–Cu pairs at 4.83 Å)", "energy_meV_per_magnetic_atom": 3.6}, {"order": "spins opposed in none of the Cu–Mn pairs at 3.21 Å, all at 3.33 Å, none at 4.30 Å and all of the Cu–Cu pairs at 4.83 Å", "energy_meV_per_magnetic_atom": 19.8}]}, "structure": {"cell": {"a": 10.159, "b": 7.816, "c": 5.901, "beta": 128.69}, "sites": [["Cu", "4b", 0, 0.2256, 0], ["Mn", "2a", 0.2031, 0, 0.613], ["Cl", "2a", 0.1726, 0, 0.9808], ["Cl", "2a", 0.517, 0, 0.8745], ["Cl", "2a", 0.9139, 0, 0.1437], ["Cl", "4b", 0.2287, 0.2919, 0.5105]], "relaxed_in": "r²SCAN+U+rVV10 (U = 1.7 eV on Mn)", "starting_structure": "a calculated one from the Alexandria database"}, "ground_state": {"method": "r²SCAN+U+rVV10", "program": "dft", "energy_above_hull_meV_per_atom": 104}, "notes_on_the_results": {"notes": ["By their coarse meshes of k-points, the list's energies can be several meV off.", "The crystal's relaxation moved far from the starting structure.", "The magnetic order is undecided, since the lowest states are too close to rank with confidence. One of them has a net moment of 6.0 μB per formula unit, and the values are for another. Spins are parallel out to 3.53 Å, and opposed in all of the Cu–Mn pairs at 4.30 Å and in none of the Cu–Cu pairs at 4.83 Å. The pairs that Cl bridges at over 140° are Cu–Cl–Cu at 4.83 Å (160°), all parallel.", "This is the lowest state found from 18 collinear starts. The list's distances and energies, per Cu or Mn atom, are from rougher runs with fewer k-points, on the structure relaxed from parallel spins. With the full k-points, and relaxed only where that promised a gain, this state lies 1.1 meV per Cu or Mn atom below parallel spins. Relaxing this order promised next to no gain, so its structure is the one to which the parallel start relaxed. The list leaves out further states, from +3.3 up.", "The electrons with a U may settle in several states, and this is the lowest that a search found in this cell.", "The crystal comes out as a metal with its U, which suits insulators: a U favours moments, and an order of charges or orbitals that would open a gap can be missed."]}}